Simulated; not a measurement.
{"defect": "a dangling bond on Si, backed by two Si and one Ge (a model of the Pb1 centre)", "passivant": "S", "place": "1.0 Å into the Si₀.₇₅Ge₀.₂₅ from interface 1, strained Si₀.₇₅Ge₀.₂₅(001) under SiO₂", "stack": "SiO₂ on strained Si₀.₇₅Ge₀.₂₅(001)", "series": ["one dangling bond's passivants (at H109, a dangling bond on Si, backed by two Si and one Ge (a model of the Pb1 centre)) in a stack of SiO₂ on strained Si₀.₇₅Ge₀.₂₅(001), by the passivant", "S on the dangling bonds in a stack of SiO₂ on strained Si₀.₇₅Ge₀.₂₅(001)"], "model": "The clean cell has 208 atoms and is 10.9 × 10.9 Å in the plane. It repeats 18 Å of Si₀.₇₅Ge₀.₂₅ and 12 Å of amorphous SiO₂, with no vacuum. In the plane the Si₀.₇₅Ge₀.₂₅ has r²SCAN's lattice constant of Si (a = 5.444 Å). The alloy is ordered, but its atoms that bond to the film's anions are all Si, and so are those that bear H. Its band edges are those of a 16-atom cell of another order, which in r²SCAN lay within 0.06 eV (about 10% of the gap) of the mean of six random 64-atom ones. The film is one small, fully bonded network of about 2.2 g/cm³, which stands in for the glass. The channel's atoms with one, two and three bonds to O number 2, 5 and 2 at interface 1, and 2, 5 and 0 at interface 2. The cell has the bonds of a model of SiO₂ on Si(001). That is one of 48 networks that were annealed by switching bonds under a model of springs, with six H atoms on chosen sorts of site. The learned potential PET-MAD relaxed the lowest, and r²SCAN chose among eight for a low energy, a clean gap, a small field in the channel and a usual density. The cell was aged until 47 anneals and pushes with PET-MAD proposed nothing that r²SCAN put 0.01 eV lower. r²SCAN then relaxed its atoms and its period. A real interface has many local structures, and this is only one. The disorder of so small a cell leaves a built-in field of about 0.5 V/nm in the film, in HSE06, which shifts its levels with depth. The alloy's order has two planes of pure Si and two of half Ge in turn, which a trend with depth will follow. The three planes beside interface 2 have no Ge.", "method": "Plane-wave PAW DFT in our DFT code, with waves that fade out about a cutoff of 510 eV and end at 561, the one k-point (¼, ¼, ¼) and 0.01 eV of Gaussian smearing. The meta-GGA r²SCAN and the screened hybrid HSE06 each relaxed all the atoms, at a fixed lattice. The learned potential PET-MAD, which knows no charge, relaxed 12 starts of the bare defect and 121 with the passivant, and proposed their forms. Rough neutral single points, and then the relaxed states' orbitals, suggested which charges could be stable with the Fermi level between about -1.6 and 2.5 eV on HSE06's scale below. No charge past ±4 was tried, nor past ±2 in a cell that differs from the clean one only by an O atom or an added H. r²SCAN relaxed the likeliest forms, and any that were built by rule, with the charge +1, 0 or −1 when bare and +1, 0 or −1 with the passivant. In each charge that the passivated one held, it also relaxed any new form among the lowest two that another learned potential found from those forms and 32 or more distortions. For the passivated defect that search had two rounds, whose starts and forms are counted together, repeats included. The second had more and other distortions, and handed up to twice as many forms to r²SCAN. HSE06 relaxed the lowest of them, and further starts. Each charge's lowest state was then solved again with a free spin and a search for lower electronic states. A charge counts only if it stays at the defect, and its periodic images are removed by this study's own solution of Komsa and Pasquarello's model for layered dielectrics. The single points are only of the charges that HSE06 holds. So small a cell can't show a shallow level. A layer's band edges are calculated apart, in the same functional on a k-mesh, and lined up by the potential at its inner atoms. They are the bulk material's, and lack a thin layer's confinement, though a monolayer's are those of the lone sheet. A crystal's have r²SCAN's shift from spin–orbit coupling, which nothing else has, and a glass's lie in the tails of its bands. No energy has vibrations or temperature.", "known_errors": "Against 10 measured activation energies of H₂'s reaction with dangling bonds and of the H's loss, with zero-point terms, HSE06 was 0.35 eV off on average (16% of their size). That missed our marks, but beat predicting no change between like cases. The others' mean misses were: HISS 0.36 eV (17%), r²SCAN 0.39 eV (18%). At the Si and Ge of a channel, its barriers counted from H₂ in the gas were on average 0.33 eV too low (21%), and its energies to free an H atom 0.48 eV too high (18%). Some of the measured barriers count from H₂ dissolved in the oxide, which could move that first error by 0.1 eV (6%) either way. Those are all in Si, SiGe, SiC or SiO₂, and no other material's, passivant's or step's energy was checked. r²SCAN's anharmonic X–H stretches were on average 2.6% from 12 measured ones, some of them on free surfaces. That failed our check, as it did no better between like cases than predicting no change. Against 10 measured levels of dangling bonds at Si and SiC under SiO₂, HSE06 was 0.58 eV off on average (28% of the gap). That failed our check, as it did no better between like cases than predicting no change. On Si its +1/0 levels were on average 0.31 eV too low (28%), and its 0/−1 levels 0.13 eV too high (12%). On SiC those of a C adatom over a second-layer C, which may not be the measured centre, were 2.01 eV too high (62%). Against 46 measured levels of main-group defects in bulk crystals, placed in the middle of such stacks' channels, HSE06 gave a value for 43, and was 0.13 eV off on average (7% of the gap). That missed our marks, but beat predicting no change between like cases. Against 24 measured levels of transition metals placed likewise, HSE06 was 0.18 eV off on average (13% of the gap). That passed our check. Against 9 measured levels in insulators, which are less surely assigned, HSE06 gave a value for 7, and was 0.54 eV off on average (8% of the insulator's calculated gap), mostly too low. That missed our marks, but beat predicting no change between like cases. Against 36 measured valence offsets at insulators, HSE06 was 0.73 eV off on average (36% of their size), mostly too low. That missed our marks, but beat predicting no change between like cases. HSE06's isotropic hyperfine couplings were a median of 22% from 9 measured ones. That missed our marks, but beat predicting no change between like cases. A 4×4 k-mesh moved r²SCAN's formation energies of seven defects by up to 0.03 eV (about 1%) in a stack on Si that is 12 Å wide, and a Si vacancy's by 0.18 eV (about 5%) in one of 11 Å. The search for forms had one round unless the method says two, and it can miss a lower one, above all in a glass. After one round, a harder search put some charge over 0.1 eV lower in r²SCAN in 18 of 70 random defects, by 0.55 eV on average (19% of those formation energies) and up to 1.3. After two, a third round did so in 8 of 50 others, by 0.47 eV on average (23% of those formation energies) and up to 1.0. A state with fewer than two unpaired electrons had our DFT code's light search for lower electronic states, and its standard one lowered none of 180 such states. In 139 defects, VASP's r²SCAN levels on the same structures differed by 0.02 eV on average (0.8% of the first layer's HSE06 gap). In 73 cases drawn at random, a wider search from another seed found a passivated form over 0.1 eV lower in r²SCAN for 21, by up to 3.44 eV (74% of its binding energy). In 69 cases, VASP's r²SCAN binding energy on the same structures differed by 0.03 eV on average (0.5%).", "notes": ["The stack was built round an H atom at this site, so a larger passivant may have less room than one that was there as the insulator grew.", "In each charge the search preferred forms in which the passivant stays as a cap on that atom. One with other bonds can be lower.", "In HSE06 the passivant isn't only a cap, as it also bonds to other atoms: in charge +1, 0 and −1, Si125. Such a charge's energies aren't those of one bond.", "Bare: At a level outside the gap of Si₀.₇₅Ge₀.₂₅, one of the two charges would in time give its carrier to those bands. It stays at the defect here, since this thin cell's gap is wider or its own atoms hold it.", "With the passivant: In charge −1 the atoms ended in different forms in HSE06 and r²SCAN, so part of their difference is one of structure.", "With the passivant: In HSE06's charge +1 and 0 the defect's rebonding has left Ge103 short of a bond, about 5 Å away and 0.9 Å into the Si₀.₇₅Ge₀.₂₅ from interface 1, strained Si₀.₇₅Ge₀.₂₅(001) under SiO₂. In charge 0 an unpaired electron is centred there. A carrier on such an atom counts as staying at the defect, but the place given and the model of the images don't follow it there. ", "With the passivant: The defect may have further levels in its own layer's wider gap, since a charge whose orbital lies in the bands of Si₀.₇₅Ge₀.₂₅ can't be kept on it here.", "With the passivant: In charge +1 it lies 0.2 Å into the amorphous SiO₂ from interface 1, strained Si₀.₇₅Ge₀.₂₅(001) under SiO₂.", "With the passivant: In charge 0 it lies 0.2 Å into the amorphous SiO₂ from interface 1, strained Si₀.₇₅Ge₀.₂₅(001) under SiO₂.", "With the passivant: In charge −1 it lies 0.1 Å into the amorphous SiO₂ from interface 1, strained Si₀.₇₅Ge₀.₂₅(001) under SiO₂."], "conventions": "Edges, levels and orbitals count from each functional's own valence edge of Si₀.₇₅Ge₀.₂₅, where that layer comes nearest to the bare defect. A built-in field makes that edge vary with depth, which moves any energy that changes the charge. A binding energy is what it takes to remove the passivant, and a reaction energy is negative where passivation gives energy off. A solid element has its r²SCAN structure, a dense k-mesh, and no spin unless it's Cr, Mn, Fe, Co or Ni. An energy at an edge or at mid-gap has the Fermi level there in Si₀.₇₅Ge₀.₂₅, and each defect in its lowest held charge. Atoms keep their numbers in the clean stack, added ones follow those, and z runs across the layers. Each near atom is at its periodic image nearest the defect, so a bond may cross the cell's edge. An IAO charge is an atom's charge in our DFT code's intrinsic atomic orbitals.", "band_edges_eV": {"HSE06": {"Si₀.₇₅Ge₀.₂₅": {"valence": 0.0, "conduction": 0.91}, "amorphous SiO₂": {"valence": -3.74, "conduction": 3.73}}, "HISS": {"Si₀.₇₅Ge₀.₂₅": {"valence": 0.0, "conduction": 1.17}, "amorphous SiO₂": {"valence": -4.27, "conduction": 4.28}}, "TASK": {"Si₀.₇₅Ge₀.₂₅": {"valence": 0.0, "conduction": 0.84}, "amorphous SiO₂": {"valence": -3.57, "conduction": 4.93}}, "r²SCAN": {"Si₀.₇₅Ge₀.₂₅": {"valence": 0.0, "conduction": 0.57}, "amorphous SiO₂": {"valence": -3.14, "conduction": 3.22}}, "G₀W₀ from HSE06, in the bulk crystal, on HSE06's scale, with no like correction to the defect's levels": {"known_error": "G₀W₀'s edges aren't shown to be better than the hybrids'. It has no vertex terms or vibrations, its gap of Si is 1.41 eV, or 26% over the 1.12 measured at room temperature, and a start from r²SCAN made seven crystals' gaps 6 to 15% narrower.", "Si₀.₇₅Ge₀.₂₅": {"valence": -0.55, "conduction": 0.63}}}, "binding_energy_eV": {"against a free S atom": {"with both in charge +1": {"HSE06": 4.22, "HISS": 4.29, "r²SCAN": 4.42}, "with both in charge 0": {"HSE06": 4.08, "HISS": 4.14, "r²SCAN": 4.26}, "with both in charge −1": {"HSE06": 4.08, "HISS": 4.15, "r²SCAN": 4.27}, "at the valence edge": {"HSE06": 4.1, "HISS": 4.24, "r²SCAN": 4.26}, "at mid-gap": {"HSE06": 4.08, "HISS": 4.14, "r²SCAN": 4.26}, "at the conduction edge": {"HSE06": 4.08, "HISS": 4.15, "r²SCAN": 4.27}}}, "reaction_energy_at_mid-gap_eV": {"exchanging atoms with orthorhombic S₈": {"HSE06": -1.23, "HISS": -1.44, "r²SCAN": -1.31}, "from H₂S, giving off H₂": {"HSE06": -0.81, "HISS": -0.95, "r²SCAN": -1.03}}, "effect on the gap of Si₀.₇₅Ge₀.₂₅": {"bare, it has a deep level in the gap; with the passivant, it has a deep level in the gap": ["HSE06", "HISS", "TASK", "r²SCAN"]}, "lowest_held_charges_as_the_Fermi_level_rises_through_that_gap": {"bare": {"HSE06": ["0", "−1"], "HISS": ["0", "−1"], "TASK": ["0", "−1"], "r²SCAN": ["0", "−1"]}, "passivated": {"HSE06": ["+1", "0", "−1"], "HISS": ["+1", "0", "−1"], "TASK": ["0", "−1"], "r²SCAN": ["0", "−1"]}}, "charge_transition_levels_eV": {"bare": {"+1/0": {"HSE06": -0.12, "HISS": -0.05, "TASK": -0.42, "r²SCAN": -0.34}, "0/−1": {"HSE06": 0.79, "HISS": 1.11, "TASK": 0.63, "r²SCAN": 0.56}}, "passivated": {"+1/0": {"HSE06": 0.02, "HISS": 0.11, "TASK": -0.24, "r²SCAN": -0.18}, "0/−1": {"HSE06": 0.78, "HISS": 1.1, "TASK": 0.65, "r²SCAN": 0.56}}}, "agreement_of_the_functionals": {"spread_of_the_binding_energy_at_mid-gap": "0.18 eV, or 4% of HSE06's binding energy", "all_give_the_reaction_with_the_elements_one_sign": true}, "bare_at_mid-gap_in_HSE06": [{"charge": "0", "net_spin_moment_mu_B": 1, "atoms": [{"atom": "Si102", "bonds_angstrom": {"Si94": 2.317, "Si97": 2.336, "Ge91": 2.355}, "bond_angles_degrees": [108.2, 108.4, 113.1], "iao_charge": -0.09, "iao_charge_in_the_clean_stack": 0.02}], "largest_move_of_a_host_atom_angstrom": {"within 5 Å": 0.11, "beyond": 0.06}, "hirshfeld_spins": {"Si102": 0.57}, "hyperfine_couplings_MHz": [{"atom": "Si102", "isotope": "Si-29", "isotropic": -332.4, "principal_values": [-475.3, -261.7, -260.3]}, {"atom": "Si81", "isotope": "Si-29", "isotropic": -33.1, "principal_values": [-42.6, -29.4, -27.5]}, {"atom": "Si86", "isotope": "Si-29", "isotropic": -21.9, "principal_values": [-31.5, -17.6, -16.7]}, {"atom": "Si97", "isotope": "Si-29", "isotropic": -15.6, "principal_values": [-22.4, -13.3, -11.1]}], "localised_orbitals": [{"eV": -0.49, "spin": "up", "filling": 1.0, "share_on_the_near_atoms": 0.43, "largest_shares": {"Si102": 0.21, "Ge91": 0.04, "Si81": 0.04, "Si94": 0.03}}, {"eV": 1.13, "spin": "down", "filling": 0.0, "share_on_the_near_atoms": 0.51, "largest_shares": {"Si102": 0.27}}], "included_correction_for_periodic_images_eV": 0.0}], "passivated_in_HSE06": [{"charge": "+1", "net_spin_moment_mu_B": 0, "atoms": [{"atom": "S209", "bonds_angstrom": {"Si125": 2.096, "Si102": 2.171}, "bond_angles_degrees": [110.0], "iao_charge": -0.38}, {"atom": "Si102", "bonds_angstrom": {"S209": 2.171, "Si97": 2.365, "Si94": 2.373, "Ge91": 2.389}, "bond_angles_degrees": [88.1, 104.3, 108.4, 109.2, 116.9, 127.5], "iao_charge": 0.14, "iao_charge_in_the_clean_stack": 0.02}, {"atom": "Ge103", "bonds_angstrom": {"Si96": 2.306, "Ge95": 2.381, "Si105": 2.414}, "bond_angles_degrees": [109.6, 115.0, 125.3], "iao_charge": 0.17, "iao_charge_in_the_clean_stack": -0.24}, {"atom": "Si125", "bonds_angstrom": {"O201": 1.611, "O152": 1.636, "O191": 1.641, "S209": 2.096}, "bond_angles_degrees": [105.3, 106.1, 107.4, 110.7, 112.8, 114.5], "iao_charge": 1.59, "iao_charge_in_the_clean_stack": 1.51}], "new_bonds_angstrom": {"Si102–S209": 2.17, "Si125–S209": 2.1}, "broken_bonds_angstrom": {"Ge103–Si125": 3.8}, "largest_move_of_a_host_atom_angstrom": {"within 5 Å": 0.87, "beyond": 0.48}, "included_correction_for_periodic_images_eV": 0.0}, {"charge": "0", "net_spin_moment_mu_B": 1, "atoms": [{"atom": "S209", "bonds_angstrom": {"Si125": 2.097, "Si102": 2.171}, "bond_angles_degrees": [110.5], "iao_charge": -0.39}, {"atom": "Si102", "bonds_angstrom": {"S209": 2.171, "Si97": 2.364, "Si94": 2.372, "Ge91": 2.39}, "bond_angles_degrees": [87.1, 104.8, 108.8, 109.4, 116.6, 127.5], "iao_charge": 0.14, "iao_charge_in_the_clean_stack": 0.02}, {"atom": "Ge103", "bonds_angstrom": {"Si96": 2.322, "Si105": 2.385, "Ge95": 2.393}, "bond_angles_degrees": [104.3, 111.0, 118.9], "iao_charge": -0.11, "iao_charge_in_the_clean_stack": -0.24}, {"atom": "Si125", "bonds_angstrom": {"O201": 1.619, "O152": 1.632, "O191": 1.632, "S209": 2.097}, "bond_angles_degrees": [104.5, 105.1, 106.0, 109.0, 115.5, 117.2], "iao_charge": 1.6, "iao_charge_in_the_clean_stack": 1.51}], "new_bonds_angstrom": {"Si102–S209": 2.17, "Si125–S209": 2.1}, "broken_bonds_angstrom": {"Ge103–Si125": 3.6}, "largest_move_of_a_host_atom_angstrom": {"within 5 Å": 0.95, "beyond": 0.52}, "hirshfeld_spins": {"Ge103": 0.51}, "hyperfine_couplings_MHz": [{"atom": "Ge103", "isotope": "Ge-73", "isotropic": -137.3, "principal_values": [-194.0, -109.3, -108.5]}, {"atom": "Si100", "isotope": "Si-29", "isotropic": -41.6, "principal_values": [-48.8, -38.8, -37.3]}, {"atom": "Si87", "isotope": "Si-29", "isotropic": -36.2, "principal_values": [-44.1, -33.0, -31.4]}, {"atom": "Si105", "isotope": "Si-29", "isotropic": 19.3, "principal_values": [10.1, 23.2, 24.7]}], "included_correction_for_periodic_images_eV": 0.0, "near_atoms_angstrom": {"S209": [-0.02, 0.15, 1.07], "Si102": [0.02, -0.15, -1.07], "Si97": [1.67, -1.8, -0.69], "Si125": [-1.46, 1.59, 1.59], "O197": [1.31, -2.6, 0.66], "Ge91": [0.98, 1.61, -2.38], "Si94": [-1.69, -1.06, -2.44], "O152": [-2.86, 1.01, 0.96], "O191": [-0.9, 2.99, 0.98], "O108": [3.16, -1.15, -0.75], "Si138": [1.02, -2.68, 2.24], "O177": [1.68, -1.41, 2.94], "O190": [1.69, 3.37, 0.19], "O173": [-0.57, -2.75, 2.6], "Si101": [-2.8, -2.53, -1.04], "O107": [1.9, -2.89, -1.86], "O201": [-1.66, 1.84, 3.17], "Si81": [2.35, 0.27, -3.79], "Si86": [-0.46, -2.43, -3.91], "Ge103": [-3.14, 3.42, -1.02], "Ge95": [-4.39, 1.92, -2.41], "Si96": [-1.74, 4.54, -2.49], "Si105": [-4.6, 4.69, 0.38]}}, {"charge": "−1", "net_spin_moment_mu_B": 0, "atoms": [{"atom": "S209", "bonds_angstrom": {"Si102": 2.103, "Si125": 2.188}, "bond_angles_degrees": [111.1], "iao_charge": -0.4}, {"atom": "Si102", "bonds_angstrom": {"S209": 2.103, "Si94": 2.354, "Si97": 2.356, "Ge91": 2.38}, "bond_angles_degrees": [93.3, 107.3, 108.1, 108.3, 113.2, 124.4], "iao_charge": 0.15, "iao_charge_in_the_clean_stack": 0.02}], "new_bonds_angstrom": {"Si102–S209": 2.1, "Si125–S209": 2.19}, "largest_move_of_a_host_atom_angstrom": {"within 5 Å": 0.63, "beyond": 0.4}, "included_correction_for_periodic_images_eV": 0.11}], "higher_forms_with_the_passivant": {"charge +1": {"r²SCAN": [{"eV_higher": 0.46, "net_spin_moment_mu_B": 0, "new_bonds_angstrom": {"Si102–S209": 2.37, "Ge103–O152": 1.84, "Si123–S209": 2.27, "Si125–S209": 2.2}, "broken_bonds_angstrom": {"Ge103–Si125": 3.33, "Si123–O152": 3.61}}, {"eV_higher": 1.6, "net_spin_moment_mu_B": 0, "new_bonds_angstrom": {"Ge91–S209": 2.31, "Si102–S209": 2.05}}]}}, "run_times": ["r²SCAN relaxation in our DFT code, 10 runs (207 to 208 atoms): 37 to 158 s each on 16 vCPUs (AMD EPYC).", "search of the defect's forms with the learned potential PET-MAD, 3 runs (207 to 208 atoms): 171 to 782 s each on 16 vCPUs (AMD EPYC).", "r²SCAN single point with a search for lower states in our DFT code, 4 runs (207 to 208 atoms): 97 to 159 s each on 16 vCPUs (AMD EPYC).", "r²SCAN rough single points on the proposed forms in our DFT code, 6 runs (207 to 208 atoms): 13 to 111 s each on 16 vCPUs (AMD EPYC, AMD EPYC 9755, Intel Xeon 6975P-C).", "HSE06 relaxation in our DFT code, 4 runs (207 to 208 atoms): 185 to 458 s each on 16 vCPUs (AMD EPYC).", "HSE06 single point with a search for lower states in our DFT code, 4 runs (208 atoms): 33 to 35 s each on one H100.", "HSE06 single point with a search for lower states in our DFT code, 3 runs (207 atoms): 29 to 36 s each on one H200.", "HISS single point with a search for lower states in our DFT code, 4 runs (207 to 208 atoms): 46 to 76 s each on one H200.", "TASK single point with a search for lower states in our DFT code, 4 runs (207 to 208 atoms): 89 to 155 s each on 16 vCPUs (AMD EPYC).", "r²SCAN relaxation in our DFT code, 15 runs (208 atoms): 11 to 22 s each on one H100.", "relaxations with a learned potential, and not DFT, 5 runs (208 atoms): 5 to 13 s each on one shared H100.", "r²SCAN single point with a search for lower states in our DFT code, 4 runs (208 atoms): 13 to 16 s each on one H100.", "HSE06 relaxation in our DFT code, 4 runs (208 atoms): 17 to 28 s each on one H100.", "HISS single point with a search for lower states in our DFT code, 3 runs (208 atoms): 53 to 107 s each on one H100.", "TASK single point with a search for lower states in our DFT code, 3 runs (208 atoms): 13 to 21 s each on one H100."]}